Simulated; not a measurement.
{"formula": "NiRh3B2", "space_group": "Ibam", "property": "plasma frequency and Fermi velocity", "method": {"name": "r²SCAN", "program": "The DFT code and BoltzTraP2 26.3.1", "known_error": "In our tests on 28 metals, its plasma frequencies missed the measured ones by 13% in the median and were mostly too high, most of all in the magnets Fe and FeSn, at 1.7 and 2.6 times the measured."}, "notes": ["The sums over the Fermi surface are at 300 K, without spin–orbit coupling. The plasma frequency is Drude's, unscreened. All electrons are taken to have one mean free path λ, which isn't calculated. Correlations that make electrons heavier are left out.", "These are the figures of the magnetic order that is given, and can change much with that order."], "caution": "Some of these results are doubtful; see the notes after them.", "values": {"plasma_frequency_eV": 3.67, "rms_fermi_velocity_1e5_m_per_s": 3.22, "resistivity_times_mean_free_path_1e-16_ohm_m2": 13.0, "lowest_plasma_frequency_eV": 3.07, "highest_plasma_frequency_eV": 4.02, "resistivity_times_mean_free_path_along_best_axis_1e-16_ohm_m2": 10.6, "resistivity_times_mean_free_path_along_worst_axis_1e-16_ohm_m2": 17.9}, "structure": {"cell": {"a": 5.092, "b": 9.903, "c": 5.383}, "sites": [["Ni", "4c", 0, 0, 0], ["Rh", "4b", 0.5, 0, 0.25], ["Rh", "8g", 0, 0.2233, 0.25], ["B", "8j", 0.1981, 0.3593, 0]], "relaxed_in": "r²SCAN", "starting_structure": "a calculated one from the Alexandria database"}, "ground_state": {"method": "r²SCAN", "program": "dft", "energy_above_hull_meV_per_atom": 35, "magnetic_order": "antiferromagnetic", "kind_of_order_is_decided_in_this_method": false}, "notes_on_the_results": {"notes": ["The plasma frequency is 4.02 eV along a, 3.85 along c and 3.07 along b, with a root mean square of 3.67. On their own k-mesh, these sums have 0.56 states per eV and atom at the Fermi level.", "The resistivity times λ is 10.6 × 10⁻¹⁶ Ω m² along a, 12.5 along c and 17.9 along b, with a harmonic mean of 13.0.", "A check of the slopes at some points suggests that the interpolation makes the plasma frequency about 4% too low.", "The remaining notes are on the crystal's structure and ground state.", "Another structure of this formula, one from Alexandria in space group C2/m, lies 21 meV per atom below the crystal.", "The magnetic order is undecided, since the lowest states are too close to rank with confidence. DFT often gives a metal weak moments that the real one lacks, so this one's may not be real."]}, "run_times": {"this_property": ["r²SCAN single point with band energies, 80 runs (24 atoms, 500 k-points, spin-polarised): from 66 s (bands at 292 k-points) to 4.4 min (bands at 297 k-points) on 16 vCPUs, summing to 2.4 h.", "BoltzTraP2, band interpolation and Boltzmann transport, 4 runs (24 atoms): from 6 s (28 bands, 82 irreducible k-points) to 24 s (32 bands, 1,514 irreducible k-points) on 4 vCPUs (AMD EPYC), summing to 49 s.", "BoltzTraP2, band interpolation and Boltzmann transport, 2 runs (24 atoms, 32 bands): 74 s (4,682 irreducible k-points) and 8.4 min (12,776 irreducible k-points) on 32 vCPUs.", "Together these used 43 vCPU-hours."]}}